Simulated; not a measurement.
{"formula": "AlTiTaO6", "space_group": "P4_2nm", "property": "band gap under pressure", "method": {"name": "r²SCAN, from cells of slightly less and more volume with the shape and atoms relaxed, at 0 K", "program": "dft", "known_error": "In our tests of r²SCAN on nine mostly stiff crystals without moments, the gap's dE/d ln V was on average 1.0 eV from the measured one and its dE/dP 7 meV per GPa, though a soft crystal's error per GPa can be many times that."}, "notes": ["The slopes leave out spin–orbit coupling, which can change them.", "The remaining notes are on the crystal's structure and ground state.", "The gap in r²SCAN is typically 20 to 30% too narrow, by our tests."], "caution": "Some of these results are doubtful; see the notes after them.", "structure": {"cell": {"a": 4.575, "c": 8.867}, "sites": [["Al", "2a", 0, 0, 0], ["Ti", "2a", 0, 0, 0.3311], ["Ta", "2a", 0, 0, 0.6661], ["O", "4c", 0.1918, 0.1918, 0.1624], ["O", "4c", 0.1955, 0.1955, 0.8379], ["O", "4c", 0.2008, 0.2008, 0.4988]], "relaxed_in": "r²SCAN", "starting_structure": "a calculated one from the Materials Project"}, "values": {"gap_slope_with_pressure_meV_per_GPa": 4.0, "gap_slope_with_log_volume_eV": -0.95, "least_direct_gap_slope_with_log_volume_eV": -0.95, "hydrostatic_bulk_modulus_GPa": 237}, "ground_state": {"method": "r²SCAN", "program": "dft", "energy_above_hull_meV_per_atom": 25, "band_gap_eV": 2.48, "band_gap_with_spin_orbit_eV": 2.47, "magnetic_order": "none"}, "notes_on_the_results": {"notes": ["With 2% less and more volume (steps of 0.02 in ln V), and the shape and atoms relaxed, the pressure changes by +4.97 and −4.51 GPa, which is a bulk modulus of 237 GPa. Each 1% of volume changes a by 0.39% and c by 0.21%.", "The r²SCAN gap changes by +21 meV when squeezed and by −17 meV when stretched, so dE/d ln V is −0.95 eV and dE/dP is 4.0 meV per GPa.", "The gap stays direct, so the least direct gap has nearly the same slope.", "Its elastic constants didn't settle whether the structure is mechanically stable, and these results are for it with its symmetry kept.", "A slope of under 1 eV in the volume is within the method's error, so even its sign is unsure."]}, "run_times": {"this_property": ["r²SCAN relaxation in a fixed cell, 5 runs (18 atoms, 192 k-points): from 7 s (2 steps) to 30 s (5 steps) on 16 vCPUs, summing to 1.8 min.", "r²SCAN single point with band energies, 3 runs (18 atoms, 75 k-points, bands at 30 k-points): 28 s each on 4 vCPUs (Intel Xeon), summing to 84 s.", "Together these used 34 vCPU-minutes."]}}